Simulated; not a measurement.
{"formula": "VMoSe2S2", "space_group": "P-6m2", "property": "plasma frequency and Fermi velocity", "method": {"name": "r²SCAN+rVV10", "program": "The DFT code and BoltzTraP2 26.3.1", "known_error": "In our tests on 28 metals, its plasma frequencies missed the measured ones by 13% in the median and were mostly too high, most of all in the magnets Fe and FeSn, at 1.7 and 2.6 times the measured."}, "notes": ["BoltzTraP2 interpolated the bands from 2140 irreducible k-points. The sums over the Fermi surface are at 300 K, without spin–orbit coupling. The plasma frequency is Drude's, unscreened. All electrons are taken to have one mean free path λ, which isn't calculated. Correlations that make electrons heavier are left out.", "These are the figures of the magnetic order that is given, and can change much with that order.", "The remaining notes are on the crystal's structure and ground state.", "Without a U, r²SCAN+rVV10 can turn an insulating sulfide or selenide with moments into a metal, as r²SCAN did GaV₄S₈ in our tests, though most such metals had no gap in HSE06 either.", "r²SCAN+rVV10 can give a metal moments that are too large, or that the real one lacks, and can choose the wrong order."], "caution": "Some of these results are doubtful; see the notes after them.", "values": {"plasma_frequency_eV": 0.74, "rms_fermi_velocity_1e5_m_per_s": 1.51, "resistivity_times_mean_free_path_1e-16_ohm_m2": 153, "lowest_plasma_frequency_eV": 0.4, "highest_plasma_frequency_eV": 0.87, "resistivity_times_mean_free_path_along_best_axis_1e-16_ohm_m2": 111, "resistivity_times_mean_free_path_along_worst_axis_1e-16_ohm_m2": 646, "spin_polarisation_of_current_percent": 47}, "structure": {"cell": {"a": 3.249, "c": 12.573}, "sites": [["V", "1a", 0, 0, 0], ["Mo", "1d", "1/3", "2/3", 0.5], ["Se", "2g", 0, 0, 0.3667], ["S", "2h", "1/3", "2/3", 0.1163]], "relaxed_in": "r²SCAN+rVV10", "starting_structure": "a calculated one, made by putting other elements into a structure from the Materials Project or the Crystallography Open Database and relaxing it with the learned potential PET-OMat"}, "ground_state": {"method": "r²SCAN+rVV10", "program": "dft", "energy_above_hull_meV_per_atom": 39, "magnetic_order": "ferromagnetic", "kind_of_order_is_decided_in_this_method": false}, "notes_on_the_results": {"notes": ["The plasma frequency is 0.87 eV in the ab plane and 0.40 along c, with a root mean square of 0.74.", "The resistivity times λ is 111 × 10⁻¹⁶ Ω m² in the ab plane and 646 along c, with a harmonic mean of 153.", "The mean plasma frequency is 0.64 eV for the majority spin and 0.38 eV for the minority spin, which add in squares. In these sums the two spins have 0.09 and 0.08 states per eV and atom, with root-mean-square velocities of 1.78 and 1.14 × 10⁵ m/s. With one relaxation time, the current's spin polarisation is 47%, in favour of the majority spin.", "In this method it has few carriers, whose number rests on a slight overlap of the bands, so these figures are only rough.", "The remaining notes are on the crystal's structure and ground state.", "The crystal's relaxation moved far from the starting structure.", "The crystal's relaxation began in space group Amm2 with 6 atoms in the primitive cell, and ended within 0.03 Å of the higher symmetry of space group P-6m2.", "The magnetic order is undecided, since the lowest states are too close to rank with confidence."]}, "run_times": {"this_property": ["r²SCAN+rVV10 single point with band energies, 8 runs (6 atoms, 756 k-points, spin-polarised): from 27 s (bands at 146 k-points) to 82 s (bands at 1,070 k-points) on 16 vCPUs (AMD EPYC), summing to 6.2 min.", "BoltzTraP2, band interpolation and Boltzmann transport, 4 runs (6 atoms, 6 bands): from 4 s (146 irreducible k-points) to 30 s (2,140 irreducible k-points) on 4 vCPUs, summing to 46 s.", "Together these used 1.7 vCPU-hours."]}}